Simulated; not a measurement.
{"formula": "YFe4Ga", "space_group": "F-43m", "property": "Bader charges", "method": {"name": "r²SCAN, with Bader's analysis of the density", "program": "our DFT code", "known_error": "In our tests on over 100 crystals, our DFT code's and VASP's mean charges of an element differed by 0.01 e in the median, and by about 0.3 e at most, in perchlorates, where our DFT code's match a calculation with all the electrons."}, "notes": ["A Bader charge is not an oxidation state: in a salt it's usually smaller, and in an alloy it also counts how the atoms share the space.", "Our own script averages the atoms' charges, and gives any maximum of the density on a bond between two like atoms of a non-metal or metalloid to those atoms.", "Electrons between the atoms, as in an electride, count as an atom's unless the density has a maximum there.", "The remaining notes are on the crystal's structure and ground state.", "r²SCAN puts the magnetic metals Cr, Fe and Co too low in energy beside many of their compounds, so one that has been made can seem unstable, most of all where that element is among its competing phases.", "r²SCAN can give a metal moments that are too large, or that the real one lacks, and can choose the wrong order."], "values": {"mean_charges_e": {"Y": 1.52, "Fe": -0.31, "Ga": -0.29}, "mean_basin_volumes_Å3": {"Y": 14.1, "Fe": 14.6, "Ga": 18.1}}, "structure": {"cell": {"a": 7.122}, "sites": [["Y", "4a", 0, 0, 0], ["Fe", "16e", 0.6247, 0.6247, 0.6247], ["Ga", "4c", 0.25, 0.25, 0.25]], "relaxed_in": "r²SCAN", "starting_structure": "a calculated one from the Alexandria database"}, "ground_state": {"method": "r²SCAN", "program": "our DFT code", "energy_above_hull_meV_per_atom": 252, "magnetic_order": "ferromagnetic"}, "run_times": {"this_property": ["Our DFT code, r²SCAN single point with Bader charges (6 atoms, 1,024 k-points, spin-polarised): 71 s on 4 vCPUs (Intel Xeon)."]}}